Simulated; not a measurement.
{"formula": "Hf2CoNi9", "space_group": "P4/mmm", "property": "relaxed structure and formation energy", "method": {"name": "r²SCAN", "program": "dft", "known_error": "On magnetic metals in our tests, it missed measured formation enthalpies by 0.08 eV per atom and volumes by 2% on average. Its competing phases and elements may have used any of our builds. Put on one zero, their energies agreed within 0.13 meV per atom in nine of ten, but about one magnetic run in fifty ended in another state."}, "notes": ["A learned potential took the relaxation's first steps, and DFT finished it. No distortion of lower symmetry was looked for, except any that an order of spins or orbitals brings, so the crystal may be unstable against one.", "The values with spin–orbit coupling rest on a further run, with no atom moved and the spins started along c. All the others leave it out.", "The hull is built from a list of measured and predicted phases of these elements, in the same method. Most of those were relaxed by a learned potential and then loosely by DFT, which in a few left the potential's cell as it was.", "In our tests the cohesive energies of 22 transition metals missed by 0.4 eV per atom on average, and a compound carries its elements' errors in proportion.", "The states at the Fermi level are averaged over about 0.1 eV.", "A label such as Ni1 counts that element's sites, in the structure's order.", "The formation energy is relative to hcp Hf, ferromagnetic fcc Co (lower in r²SCAN than its usual form) and ferromagnetic fcc Ni.", "Our list of phases has no other structure of this formula, so none was compared.", "r²SCAN puts the magnetic metals Cr, Fe and Co too low in energy beside many of their compounds, so one that has been made can seem unstable, most of all where that element is among its competing phases. In our tests, the formation energies of CoSb, Co₂P, Zr₂Co, HfCo₂, FeGe, FeSi and Cr₃Si lay about 0.1 to 0.2 eV per atom above measured ones, but those of Pt's alloys with Cr or Fe (CrPt₃, FePt, FePt₃ and Fe₃Pt) lay about as far below.", "r²SCAN can give a metal moments that are too large, or that the real one lacks, and can choose the wrong order."], "caution": "Some of these results are doubtful; see the notes after them.", "values": {"formation_energy_eV_per_atom": -0.281, "energy_above_hull_meV_per_atom": 58, "cohesive_energy_eV_per_atom": 5.22, "band_gap_eV": 0.0, "states_at_fermi_level_per_eV_per_atom": 0.75, "unenhanced_sommerfeld_coefficient_mJ_per_K2_per_mol_of_atoms": 1.77, "density_g_per_cm3": 10.9, "volume_Å3_per_atom": 11.98, "magnetic_order": "ferromagnetic", "kind_of_order_is_decided_in_this_method": false, "net_moment_μB_per_formula_unit": 4.38, "formation_energy_with_spin_orbit_eV_per_atom": -0.285, "band_gap_with_spin_orbit_eV": 0.0, "states_at_fermi_level_with_spin_orbit_per_eV_per_atom": 0.73, "dimensions_of_bonding": 3, "is_polar": false, "nearest_neighbours_Å": {"Co–Ni": 2.46, "Ni–Ni": 2.46, "Hf–Ni": 2.58}, "neighbours": {"Hf": "12 Ni (4 at 2.58, 4 at 2.61 and 4 at 2.62 Å) [cuboctahedron]", "Co": "12 Ni (8 at 2.46 and 4 at 2.58 Å) [cuboctahedron]", "Ni1": "8 Ni at 2.46 Å and 4 Co at 2.58 Å [cuboctahedron]", "Ni2": "8 Ni (4 at 2.58 and 4 at 2.60 Å) and 4 Hf at 2.62 Å [cuboctahedron]", "Ni3": "4 Hf at 2.58 Å and 8 Ni (4 at 2.60 and 4 at 2.63 Å) [cuboctahedron]", "Ni4": "2 Co at 2.46 Å, 8 Ni (2 at 2.46, 4 at 2.58 and 2 at 2.63 Å) and 2 Hf at 2.61 Å [cuboctahedron]"}, "shortest_distances_of_other_pairs_Å": {"Hf–Co": 3.52, "Hf–Hf": 3.65, "Co–Co": 3.65}, "lowest_mixture_of_other_formulas": [{"formula": "HfNi3", "space_group": "P6_3/mmc", "share_of_atoms": 0.667, "formation_energy_eV_per_atom": -0.501}, {"formula": "CoNi8", "space_group": "I4/mmm", "share_of_atoms": 0.214, "formation_energy_eV_per_atom": -0.007, "structure_is_from": "Alexandria"}, {"formula": "CoNi", "space_group": "Pmma", "share_of_atoms": 0.119, "formation_energy_eV_per_atom": -0.024, "structure_is_from": "our own calculations"}], "energy_above_that_mixture_meV_per_atom": 58}, "structure": {"cell": {"a": 3.648, "c": 10.806}, "sites": [["Hf", "2g", 0, 0, 0.3257], ["Co", "1a", 0, 0, 0], ["Ni", "1c", 0.5, 0.5, 0], ["Ni", "2e", 0, 0.5, 0.5], ["Ni", "2h", 0.5, 0.5, 0.3282], ["Ni", "4i", 0, 0.5, 0.1527]], "relaxed_in": "r²SCAN", "before_relaxation": {"source": "a calculated one from the Alexandria database", "space_group": "P4/mmm", "cell": {"a": 3.673, "c": 10.942}, "sites": [["Hf", "2g", 0, 0, 0.3262], ["Co", "1a", 0, 0, 0], ["Ni", "1c", 0.5, 0.5, 0], ["Ni", "2e", 0, 0.5, 0.5], ["Ni", "2h", 0.5, 0.5, 0.3289], ["Ni", "4i", 0, 0.5, 0.1535]]}}, "notes_on_the_results": {"notes": ["The magnetic order is undecided, since the lowest states are too close to rank with confidence."]}, "run_times": {"relaxation_and_ground_state": ["The learned potential PET-OMat, first guess at the structure, which DFT may not use (12 atoms): 10 s on 4 vCPUs (AMD EPYC).", "r²SCAN single point, 4 runs (12 atoms): from 12 s (256 k-points, light settings) to 32 s (256 k-points, spin-polarised, light settings) on 4 vCPUs (Intel Xeon), summing to 94 s.", "r²SCAN single point, 9 runs (spin-polarised): from 25 s (24 atoms, 128 k-points, light settings) to 1.7 min (48 atoms, 64 k-points, light settings) on 16 vCPUs (Intel Xeon), summing to 7.7 min.", "r²SCAN relaxation (12 atoms, 256 k-points, spin-polarised, 4 steps): 30 s on 16 vCPUs (Intel Xeon).", "r²SCAN single point with band energies (12 atoms, 784 k-points, bands at 156 k-points, spin-polarised): 49 s on 16 vCPUs (Intel Xeon).", "r²SCAN single point with density of states (12 atoms, 128 k-points, 1,024-point k-mesh for the density of states, spin-polarised): 20 s on 16 vCPUs (Intel Xeon).", "r²SCAN+SOC single point with density of states (12 atoms, 128 k-points, 1,024-point k-mesh for the density of states): 46 s on 16 vCPUs (Intel Xeon).", "Together these used 2.8 vCPU-hours."]}}